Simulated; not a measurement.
{"material": "amorphous SiO₂/largely crystalline HfO₂ with an oxide layer of 75% Mg and 25% Ca", "family": "dipole layers between amorphous silica and largely crystalline hafnia", "design": {"dopant": "Mg", "codopant": "Ca", "share": 25}, "added_cations_1e14_per_cm2": {"Ca": 1.81, "Mg": 5.44}, "method": "Learned potentials made this structure. NEP89 quenched the two films, and PET-MAD relaxed them, and then, with every mass set to 25 u, melted the middle of the stack at 5000 K, held it at 3200 K for 4.5 ps, cooled it to 1400 K in 9 ps and then to 100 K, and relaxed it. r²SCAN at 500 eV (PAW, Γ point, dipole correction) then relaxed it for up to 12 steps, towards 0.12 eV/Å. Atoms tagged 0 stayed where the potentials put them, and those tagged 2 moved as one body. The undoped stacks' and crystalline oxides' values were calculated beforehand in the DFT code, with the same PAW files. A threshold shift is the vacuum step of a blank, which is the same stack with a layer of HfO₂, less this stack's.", "check_against_measurements": "This method missed its check: for six elements, differences between mean shifts were 0.32 V off, where 0.25 was allowed and predicting no change gives 0.44. That supports a large change's direction, and not its size. The other quantities are unchecked. No measured shift was compared for Ca.", "limits": "There is no silicon channel, gate metal or fixed charge, and the layer was put at the interface by hand. The potentials have no explicit long-range electrostatics. PET-MAD's energies favour large dipoles more than r²SCAN's do, so it probably exaggerates differences between layers. The slab's free faces can set its gap. The melt's height is fixed by an assumed volume for each oxide, which the added thickness mostly repeats.", "note": "This is one small glass. Its step scatters from glass to glass by 0.6 to 1.2 V, depending on the layer, so only the mean of many is a prediction. A state's shares are as the DFT code divides it among the atoms, and another division would give other shares.", "zero_of_the_shifts": "The blank only adds HfO₂ to HfO₂, which should shift nothing, yet its vacuum step lies 0.26 ± 0.05 V from that of the stack with no layer, for an unknown cause. So the zero of these shifts is unsure by about that much, and those from the blank were mostly more negative than the measured ones.", "threshold_shift_of_all_cells_V": {"mean": -0.391, "standard_error": 0.074, "cells": 128, "mean_from_the_stack_with_no_layer": -0.126}, "r2SCAN": {"vacuum_step_hafnia_less_silica_eV": -3.409, "slab_gap_eV": 2.549, "highest_filled_state_shares": {"O": 0.95, "Si": 0.03, "Hf": 0.0, "Ca": 0.01, "Mg": 0.01}, "lowest_empty_state_shares": {"O": 0.39, "Si": 0.0, "Hf": 0.61, "Ca": 0.0, "Mg": 0.0}, "threshold_shift_V": 1.783, "largest_force_left_eV_per_angstrom": 0.094, "dopants": {"Ca": {"effective_coordination_number": 5.27, "oxygen_bond_angstrom": 2.3, "share_of_its_oxygens_on_Si": 0.4, "share_of_its_oxygens_on_Hf": 0.7}, "Mg": {"effective_coordination_number": 4.16, "oxygen_bond_angstrom": 2.023, "share_of_its_oxygens_on_Si": 0.45, "share_of_its_oxygens_on_Hf": 0.6}}, "Si_O_Si_bridges": 42, "oxygens_on_one_Si": 12, "O_O_bonds": 0}, "structure_from_the_learned_potentials": {"cell_angstrom": [10.5, 10.5, 28.0], "elements": "O Si O O O O O O O O O O O Si Si Si O O Si Si O O O O Si Si O Si Si O Si O Si O O O O Si O Si Si O O O Si O O O O O Si O O O O O O O Si O Si O Si O O Si Si Si Si O O O O Hf O O O Hf O O O Hf O O Hf O O Hf Hf O O Hf O O O O Hf O O O O Hf Hf O Hf O Hf Hf O Hf O O O Hf O O Hf O O Hf O O O Hf Hf O Hf O O O O Hf Hf O O Hf O O O O O Hf O O Ca Mg O O O Mg Ca O Mg Mg O Mg O O Mg O", "tags": "1001100011101111001100100000111001101100011111010110100111100001110011001211212221112211222111111221212222212112122211212211211122122112211122211111111111111111", "positions_angstrom": [[9.268, 10.317, 11.856], [8.002, 7.991, 5.96], [7.133, 3.147, 7.331], [7.839, 6.556, 9.421], [2.231, 6.348, 10.924], [8.863, 3.274, 5.424], [6.727, 7.056, 5.574], [1.797, 2.548, 8.41], [9.418, 6.346, 14.603], [9.366, 6.933, 17.361], [7.105, 4.564, 14.607], [3.029, 1.208, 6.496], [0.806, 1.743, 12.247], [8.159, 7.417, 14.304], [10.261, 2.917, 11.805], [0.868, 4.056, 14.323], [7.755, 9.486, 5.299], [6.931, 1.698, 5.075], [6.657, 5.265, 13.129], [1.822, 7.733, 11.766], [6.109, 5.636, 7.707], [7.339, 0.576, 7.435], [0.13, 3.203, 10.263], [2.779, 5.827, 8.312], [5.842, 5.8, 6.12], [6.678, 1.872, 8.202], [9.803, 2.257, 7.879], [6.895, 0.259, 5.876], [4.626, 9.073, 9.419], [1.083, 8.999, 11.048], [0.475, 6.838, 14.35], [10.271, 7.116, 8.092], [10.006, 3.238, 6.561], [0.228, 0.588, 9.691], [6.684, 4.225, 11.897], [5.298, 10.439, 5.878], [5.209, 5.891, 13.674], [7.122, 2.662, 11.378], [10.113, 4.796, 7.007], [2.876, 5.554, 6.712], [8.895, 7.682, 8.75], [7.008, 2.326, 9.759], [8.682, 2.608, 11.855], [5.879, 8.104, 9.032], [10.207, 9.839, 10.672], [3.098, 0.712, 13.382], [8.03, 8.326, 7.545], [4.915, 5.943, 9.968], [1.516, 6.285, 6.127], [5.837, 9.564, 13.289], [1.713, 1.507, 13.565], [4.183, 9.732, 8.044], [6.312, 1.56, 12.2], [0.881, 2.665, 5.912], [4.234, 6.1, 5.989], [9.307, 8.806, 9.786], [1.418, 5.556, 14.647], [4.902, 10.122, 10.528], [3.34, 6.46, 9.71], [3.01, 3.944, 6.519], [10.464, 6.344, 6.668], [6.355, 4.455, 5.304], [4.367, 0.51, 7.082], [0.033, 4.107, 12.904], [0.715, 0.639, 14.587], [6.216, 6.531, 9.07], [2.219, 2.569, 6.831], [7.271, 3.165, 5.719], [0.377, 2.083, 9.099], [3.386, 8.067, 9.697], [9.401, 7.14, 5.662], [5.075, 1.674, 7.984], [7.584, 9.616, 19.026], [9.203, 9.873, 22.497], [3.984, 7.03, 19.298], [9.181, 9.404, 16.998], [5.702, 8.409, 21.104], [9.413, 5.565, 18.781], [2.203, 0.632, 20.917], [2.203, 3.158, 21.106], [7.453, 0.666, 22.873], [7.577, 8.142, 17.522], [4.016, 4.026, 15.821], [5.19, 6.655, 17.137], [7.452, 7.291, 21.394], [3.951, 5.917, 22.865], [8.687, 8.919, 14.223], [5.437, 5.287, 15.656], [2.203, 9.874, 22.499], [3.954, 8.725, 22.925], [9.201, 0.627, 20.914], [5.773, 0.284, 18.815], [5.637, 1.536, 17.157], [0.505, 7.026, 19.285], [0.391, 1.749, 19.238], [7.36, 6.708, 19.055], [9.368, 0.132, 15.306], [3.953, 0.667, 22.869], [2.203, 8.407, 21.107], [7.197, 7.244, 15.622], [5.703, 5.883, 20.912], [2.193, 5.747, 18.862], [3.952, 2.042, 21.398], [9.202, 3.152, 21.109], [5.703, 4.626, 22.494], [7.45, 3.477, 22.924], [3.951, 7.293, 21.396], [4.082, 2.882, 17.474], [7.452, 8.725, 22.921], [3.896, 8.372, 17.329], [0.444, 9.733, 18.907], [0.454, 3.474, 22.924], [5.886, 9.292, 17.262], [5.704, 9.876, 22.497], [9.204, 8.404, 21.106], [0.45, 5.915, 22.874], [9.24, 0.392, 18.794], [2.155, 9.609, 17.082], [9.206, 5.876, 20.913], [2.175, 0.508, 18.724], [2.197, 5.881, 20.915], [3.953, 3.476, 22.924], [2.273, 2.001, 17.326], [0.562, 8.255, 17.487], [0.452, 7.287, 21.399], [2.045, 2.971, 14.19], [5.486, 5.645, 18.851], [4.15, 8.572, 15.378], [0.453, 8.724, 22.925], [7.452, 5.918, 22.865], [3.761, 4.461, 18.758], [2.202, 4.625, 22.497], [7.452, 2.039, 21.399], [0.66, 4.544, 18.466], [2.248, 7.017, 17.34], [0.453, 2.039, 21.398], [5.702, 3.159, 21.103], [3.947, 9.804, 18.84], [4.037, 1.764, 19.282], [6.027, 4.209, 17.49], [5.705, 0.633, 20.917], [9.203, 4.624, 22.498], [0.45, 0.664, 22.869], [7.763, 0.866, 14.663], [5.71, 0.013, 15.246], [8.819, 4.745, 15.648], [3.045, 8.199, 12.708], [10.398, 3.638, 15.542], [9.227, 1.46, 17.041], [4.794, 7.939, 13.49], [2.283, 9.382, 14.524], [0.628, 7.292, 12.834], [7.429, 2.692, 17.535], [7.558, 10.456, 12.757], [7.456, 1.713, 19.241], [0.282, 2.858, 17.389], [8.652, 4.226, 17.57], [0.681, 8.053, 15.395], [4.728, 0.346, 12.207], [7.502, 6.68, 12.983]]}, "structure_after_r2SCAN": {"cell_angstrom": [10.5, 10.5, 28.0], "elements": "O Si O O O O O O O O O O O Si Si Si O O Si Si O O O O Si Si O Si Si O Si O Si O O O O Si O Si Si O O O Si O O O O O Si O O O O O O O Si O Si O Si O O Si Si Si Si O O O O Hf O O O Hf O O O Hf O O Hf O O Hf Hf O O Hf O O O O Hf O O O O Hf Hf O Hf O Hf Hf O Hf O O O Hf O O Hf O O Hf O O O Hf Hf O Hf O O O O Hf Hf O O Hf O O O O O Hf O O Ca Mg O O O Mg Ca O Mg Mg O Mg O O Mg O", "tags": "1001100011101111001100100000111001101100011111010110100111100001110011001211212221112211222111111221212222212112122211212211211122122112211122211111111111111111", "positions_angstrom": [[9.481, 10.133, 11.975], [8.002, 7.991, 5.96], [7.133, 3.147, 7.331], [7.857, 6.551, 9.436], [2.314, 6.209, 10.885], [8.863, 3.274, 5.424], [6.727, 7.056, 5.574], [1.797, 2.548, 8.41], [9.651, 5.959, 14.523], [9.678, 6.35, 17.268], [7.324, 4.148, 14.498], [3.029, 1.208, 6.496], [0.948, 1.496, 12.183], [8.372, 6.992, 14.244], [10.368, 2.667, 11.8], [1.104, 3.753, 14.262], [7.755, 9.486, 5.299], [6.931, 1.698, 5.075], [6.829, 4.918, 13.069], [1.902, 7.583, 11.709], [6.109, 5.636, 7.707], [7.339, 0.576, 7.435], [0.176, 3.084, 10.287], [2.779, 5.827, 8.312], [5.842, 5.8, 6.12], [6.678, 1.872, 8.202], [9.803, 2.257, 7.879], [6.895, 0.259, 5.876], [4.654, 9.044, 9.387], [1.178, 8.866, 11.011], [0.681, 6.514, 14.211], [10.271, 7.116, 8.092], [10.006, 3.238, 6.561], [0.258, 0.511, 9.676], [6.78, 3.944, 11.812], [5.298, 10.439, 5.878], [5.382, 5.5, 13.646], [7.246, 2.397, 11.364], [10.113, 4.796, 7.007], [2.876, 5.554, 6.712], [8.895, 7.682, 8.75], [7.087, 2.169, 9.758], [8.795, 2.334, 11.871], [5.887, 8.073, 8.975], [10.313, 9.739, 10.672], [3.245, 0.391, 13.313], [8.03, 8.326, 7.545], [4.98, 5.908, 9.985], [1.516, 6.285, 6.127], [5.998, 9.193, 13.18], [1.877, 1.202, 13.469], [4.183, 9.732, 8.044], [6.478, 1.289, 12.218], [0.881, 2.665, 5.912], [4.234, 6.1, 5.989], [9.31, 8.784, 9.815], [1.677, 5.265, 14.479], [4.987, 10.08, 10.49], [3.409, 6.402, 9.688], [3.01, 3.944, 6.519], [10.464, 6.344, 6.668], [6.355, 4.455, 5.304], [4.367, 0.51, 7.082], [0.142, 3.811, 12.939], [0.918, 0.324, 14.523], [6.249, 6.514, 9.058], [2.219, 2.569, 6.831], [7.271, 3.165, 5.719], [0.392, 2.019, 9.07], [3.44, 8.015, 9.726], [9.401, 7.14, 5.662], [5.075, 1.674, 7.984], [7.899, 9.022, 18.97], [9.508, 9.194, 22.396], [4.277, 6.386, 19.207], [9.46, 8.881, 16.915], [6.008, 7.731, 21.003], [9.708, 4.954, 18.673], [2.508, -0.046, 20.816], [2.508, 2.479, 21.004], [7.758, -0.012, 22.772], [7.919, 7.578, 17.474], [4.228, 3.381, 15.73], [5.383, 6.015, 17.013], [7.757, 6.612, 21.292], [4.256, 5.238, 22.764], [8.86, 8.499, 14.163], [5.595, 4.682, 15.538], [2.508, 9.196, 22.397], [4.259, 8.046, 22.824], [9.506, -0.052, 20.813], [6.065, -0.345, 18.726], [5.926, 0.897, 17.067], [0.813, 6.405, 19.193], [0.703, 1.129, 19.149], [7.646, 6.097, 18.965], [9.61, -0.353, 15.17], [4.258, -0.012, 22.767], [2.508, 7.729, 21.005], [7.464, 6.8, 15.588], [6.008, 5.205, 20.811], [2.48, 5.136, 18.746], [4.258, 1.363, 21.297], [9.508, 2.474, 21.008], [6.008, 3.948, 22.393], [7.755, 2.798, 22.822], [4.256, 6.614, 21.294], [4.389, 2.261, 17.382], [7.757, 8.046, 22.819], [4.175, 7.781, 17.229], [0.728, 9.119, 18.827], [0.759, 2.795, 22.822], [6.173, 8.643, 17.247], [6.009, 9.197, 22.396], [9.509, 7.725, 21.004], [0.755, 5.236, 22.772], [9.542, -0.185, 18.675], [2.444, 9.043, 17.015], [9.511, 5.198, 20.812], [2.47, -0.105, 18.631], [2.502, 5.202, 20.814], [4.258, 2.798, 22.822], [2.575, 1.384, 17.228], [0.847, 7.684, 17.388], [0.757, 6.609, 21.298], [2.26, 2.662, 14.072], [5.775, 5.02, 18.722], [4.415, 8.111, 15.309], [0.758, 8.045, 22.824], [7.757, 5.239, 22.764], [4.044, 3.837, 18.66], [2.507, 3.946, 22.396], [7.757, 1.361, 21.298], [0.944, 3.927, 18.377], [2.521, 6.432, 17.231], [0.758, 1.36, 21.296], [6.008, 2.48, 21.002], [4.232, 9.177, 18.77], [4.338, 1.131, 19.188], [6.272, 3.58, 17.355], [6.01, -0.046, 20.815], [9.508, 3.946, 22.396], [0.756, -0.014, 22.768], [7.996, 0.454, 14.667], [6.068, -0.639, 15.229], [9.056, 4.325, 15.568], [3.126, 7.961, 12.704], [10.722, 3.338, 15.548], [9.555, 0.935, 16.949], [4.913, 7.562, 13.35], [2.55, 9.112, 14.564], [0.695, 7.06, 12.727], [7.731, 2.074, 17.375], [7.693, 10.195, 12.666], [7.756, 1.109, 19.13], [0.631, 2.278, 17.238], [8.856, 3.69, 17.48], [0.916, 7.693, 15.3], [4.885, 0.097, 12.231], [7.68, 6.311, 12.929]]}, "run_times": ["melt and quench of 2 cells with the learned potential PET-MAD, 64 runs (160 atoms): 2,763 to 6,867 s each on 4 vCPUs (AMD EPYC).", "r²SCAN relaxation, 128 runs (160 atoms): 96 to 1,149 s each on 16 vCPUs (AMD EPYC, Intel Xeon).", "HSE06 single point, 4 runs (160 atoms): 396 to 776 s each on 16 vCPUs (AMD EPYC, Intel Xeon)."]}